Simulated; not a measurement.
{"formula": "TmFe4B", "space_group": "P6/mmm", "property": "surface energy and work function", "of": {"face": "(1 0 -1 1)", "termination": "half a plane of Tm, with Fe at 0.62 Å beneath it as cut"}, "method": {"name": "r²SCAN on a slab", "program": "our DFT code", "known_error": "In our r²SCAN tests on four faces of Fe and Ni, work functions were 0.25 to 1.0 eV too low, and Fe's mean surface energy matched measurement; other magnets' are untested."}, "notes": ["The slab was started in the crystal's magnetic order, and no other was tried at the face.", "The surface stress is rough: in our test on one face of a metal, it went from 0.8 to 1.9 N/m with the mesh and the thickness.", "The moments are sizes, for each element's outermost atoms, however deep those lie. Each is within a sphere whose radius is about 0.4 of its atom's shortest bond, so a change in that bond at the face changes the value by that alone.", "The cut leaves half of one plane on each side, and a face that ends in a whole plane can have very different values.", "The cut breaks 28.9 Tm–Fe (2.90 to 3.21 Å), 24.1 Fe–Fe (2.47 to 2.90 Å), 7.2 Tm–B (2.90 Å), 4.8 Fe–B (2.10 Å) and 2.4 Tm–Tm (3.52 Å) bonds per nm², for the two new faces together.", "The slab is bare and stoichiometric. A learned potential (PET-OMat) chose its cut and starting positions, from which r²SCAN relaxed it. A reconstruction may have been missed, and no other thickness was tried.", "The remaining notes are on the crystal's structure and ground state.", "Tm is calculated as trivalent, with its 4f electrons held in the core, so their moment and levels are left out. Its PAW file is pslibrary's, regenerated with an added f projector that was set by agreement with VASP.", "r²SCAN puts the magnetic metals Cr, Fe and Co too low in energy beside many of their compounds, so one that has been made can seem unstable, most of all where that element is among its competing phases.", "r²SCAN can give a metal moments that are too large, or that the real one lacks, and can choose the wrong order."], "values": {"surface_energy_J_per_m2": 2.34, "work_function_eV": 3.66, "tensile_surface_stress_averaged_over_directions_N_per_m": 0.7, "outer_atoms_move_out_from_slab_middle_A": {"Tm": -0.11}, "moment_within_spheres_of_topmost_atoms_μB": {"Fe": 3.0}, "their_moment_within_spheres_in_the_crystal_μB": {"Fe": 2.77}}, "structure": {"cell": {"a": 5.026, "c": 7.032}, "sites": [["Tm", "1a", 0, 0, 0], ["Tm", "1b", 0, 0, 0.5], ["Fe", "2c", "1/3", "2/3", 0], ["Fe", "6i", 0.5, 0, 0.285], ["B", "2d", "1/3", "2/3", 0.5]], "relaxed_in": "r²SCAN", "starting_structure": "a calculated one from the Materials Project", "slab": {"atoms": 72, "thickness_A": 11.1, "surface_cell": {"a": 5.03, "b": 16.54, "gamma": 90.0}}}, "ground_state": {"method": "r²SCAN", "program": "our DFT code", "energy_above_hull_meV_per_atom": 21, "magnetic_order_without_4f_moments": "ferromagnetic"}, "notes_on_the_results": {"notes": ["Another cut of this face gives 2.34 J/m², as the mean of its two sides."]}, "run_times": {"this_property": ["The learned potential PET-OMat, first guess at the structure, which DFT may not use (12 atoms): 10 s on 4 vCPUs (AMD EPYC).", "The learned potential PET-OMat, screening and relaxations of candidate slabs, 3 runs (at most 96 atoms): from 73 s (1 face) to 3.3 min (12 faces) on 16 vCPUs (AMD EPYC), summing to 5.8 min.", "Our DFT code, r²SCAN relaxation in a fixed cell, 4 runs (spin-polarised, cell with vacuum, 5 steps): from 46 s (24 atoms, 64 k-points) to 8.4 min (36 atoms, 64 k-points) on 16 vCPUs, summing to 19 min.", "Our DFT code, r²SCAN single point, 8 runs (spin-polarised): from 17 s (12 atoms, 1,210 k-points) to 8.9 min (36 atoms, 121 k-points, cell with vacuum) on 16 vCPUs, summing to 32 min.", "Together these used 15 vCPU-hours.", "These runs were for 4 cuts of its faces together."]}}